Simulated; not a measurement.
{"formula": "Ra2CrNbO6", "space_group": "Fm-3m", "property": "magnetic ground state among collinear orders", "method": {"name": "r²SCAN+U (U = 1 eV on Cr)", "program": "dft", "known_error": "On oxides and halides with a U in our tests, it told rightly whether a magnet has a net moment or is an antiferromagnet in 158 of 184, missed measured ordered moments by 0.3 μB on average, and gave an order to 10 of 11 that really have none."}, "notes": ["The moments are spins alone, and a site's is that within a sphere whose radius is about 0.4 of its atom's shortest bond.", "The values with spin–orbit coupling rest on a further run, with no atom moved and the spins started along c. All the others leave it out.", "Nearly all the compounds of Ra from which the hull is built are copies of like elements' compounds, so a missing competing phase is likelier than usual.", "In our tests on oxides, the gap in r²SCAN with a U missed measured ones by 0.5 eV on average, and was about as often too wide as too narrow."], "caution": "Some of these results are doubtful; see the notes after them.", "values": {"magnetic_order": "antiferromagnetic", "kind_of_order_is_decided_in_this_method": true, "net_moment_μB_per_formula_unit": 0.0, "site_moments_μB": {"Cr": [2.48, -2.48]}, "with_spin_orbit": {"sizes_of_spin_moments_μB": {"Cr": 2.47}}, "without_it_on_the_same_k_points": {"sizes_of_spin_moments_μB": {"Cr": 2.47}}, "list_of_orders": [{"order": "the ground state's order (spins opposed in 2/3 of the Cr–Cr pairs at 5.78 Å)", "energy_meV_per_magnetic_atom": -17.1}, {"order": "spins opposed in half of the Cr–Cr pairs at 5.78 Å", "energy_meV_per_magnetic_atom": -15.7}, {"order": "parallel spins", "energy_meV_per_magnetic_atom": 0}, {"order": "no moments", "energy_meV_per_magnetic_atom": 2952}]}, "structure": {"cell": {"a": 8.171}, "sites": [["Ra", "8c", 0.25, 0.25, 0.25], ["Cr", "4a", 0, 0, 0], ["Nb", "4b", 0.5, 0.5, 0.5], ["O", "24e", 0.2528, 0, 0]], "relaxed_in": "r²SCAN+U (U = 1 eV on Cr)", "starting_structure": "a guess, made by putting other elements into a known structure and scaling its cell"}, "ground_state": {"method": "r²SCAN+U", "program": "dft", "energy_above_hull_meV_per_atom": 26}, "notes_on_the_results": {"notes": ["By their coarse meshes of k-points, the list's energies can be several meV off.", "The crystal lies 26 meV per atom above another structure of this formula, one built by analogy with a form of Ba₂CrNbO₆, in space group P6_3/mmc.", "Spins are opposed in 2/3 of the Cr–Cr pairs at 5.78 Å and in none at 8.17 Å. The spins form alternating (100) layers, 4.1 Å apart.", "This is the lowest state found from four collinear starts. The list's distances and energies, per Cr, are from rougher runs with fewer k-points, on the structure relaxed from parallel spins. With the full k-points, and relaxed only where that promised a gain, this state lies 16.9 meV per Cr below parallel spins. Relaxing this order promised next to no gain, so its structure is the one to which the parallel start relaxed. In rougher runs, whose k-points may differ, another magnetic order lies only 1.4 meV per Cr above the one that is given, and has a gap in r²SCAN+U that is about 0.5 eV wider. In the list, the state at +2952 is a metal."]}}